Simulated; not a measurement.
{"series": "GaN with 9 X on cation sites and 3 cation vacancies, in a cell of 48 formula units, stress-free", "what_changes": "the element X", "about": "These values are gathered from the members' own records, and the series may have further members that aren't given here. A pair of members is compared in the methods that have both. The methods disagree on it if two put it in opposite orders, each by more than any stated margin, and it's otherwise too close to tell if one is within that margin. Signs are counted likewise. A percentage is null where the mean size is within the margin. Agreement between methods doesn't show that they're right.", "quantities": [{"quantity": "the rock salt phase's energy over the wurtzite phase's, in meV per formula unit", "methods_and_checks": ["DFT, from structures that the learned potential PET-MAD proposed. Each semilocal functional has its own relaxations, and any other method is a single point on those of r²SCAN+rVV10. Rock salt's cations are always quasi-random. The nearest checks against measurements follow, for r²SCAN+rVV10. The dopant's share past which rock salt is lower than wurtzite, against where it first appears in films: 33% off on 4 values (mark 25%). This missed our marks. It's 49% against 35 to 40% in AlScN, 37% against 58% in ZnMgO, and 19% against 30% in AlCrN."], "members": [{"member": "Hf", "r²SCAN+rVV10": 418.4, "r²SCAN": 469.3, "PBEsol": 391.0, "LDA": 393.3, "HSE06": 470.7}, {"member": "Zr", "note": "The wurtzite phase isn't kept in r²SCAN.", "r²SCAN+rVV10": 436.0, "PBEsol": 404.4, "LDA": 404.8, "HSE06": 489.0}, {"member": "Ti", "r²SCAN+rVV10": 480.3, "r²SCAN": 535.1, "PBEsol": 454.1, "LDA": 449.2, "HSE06": 548.4}, {"member": "Si", "r²SCAN+rVV10": 739.3, "r²SCAN": 786.5, "PBEsol": 671.7, "LDA": 681.4, "HSE06": 780.7}, {"member": "Ge", "r²SCAN+rVV10": 679.2, "r²SCAN": 731.3, "PBEsol": 636.5, "LDA": 645.4, "HSE06": 742.2}], "agreement": {"margin": 2.0, "all methods": {"on_each_member's_sign": {"agree": 5, "disagree": 0}, "on_each_pair's_order": {"agree": 10, "disagree": 0}}, "PBEsol against r²SCAN+rVV10": {"on_each_member's_sign": {"agree": 5, "disagree": 0}, "on_each_pair's_order": {"agree": 10, "disagree": 0}, "mean_difference": -39.1, "mean_absolute_difference_as_percent_of_the_mean_size": 7.1, "mean_absolute_difference_in_changes_between_members_as_percent_of_their_mean_size": 11.1}, "LDA against r²SCAN+rVV10": {"on_each_member's_sign": {"agree": 5, "disagree": 0}, "on_each_pair's_order": {"agree": 10, "disagree": 0}, "mean_difference": -35.8, "mean_absolute_difference_as_percent_of_the_mean_size": 6.5, "mean_absolute_difference_in_changes_between_members_as_percent_of_their_mean_size": 7.7}, "HSE06 against r²SCAN+rVV10": {"on_each_member's_sign": {"agree": 5, "disagree": 0}, "on_each_pair's_order": {"agree": 10, "disagree": 0}, "mean_difference": 55.6, "mean_absolute_difference_as_percent_of_the_mean_size": 10.1, "mean_absolute_difference_in_changes_between_members_as_percent_of_their_mean_size": 7.2}, "r²SCAN against r²SCAN+rVV10": {"on_each_member's_sign": {"agree": 4, "disagree": 0}, "on_each_pair's_order": {"agree": 6, "disagree": 0}, "mean_difference": 51.2, "mean_absolute_difference_as_percent_of_the_mean_size": 8.8, "mean_absolute_difference_in_changes_between_members_as_percent_of_their_mean_size": 2.1}}}, {"quantity": "the wurtzite phase's gap, in eV", "methods_and_checks": ["DFT, from structures that the learned potential PET-MAD proposed. Each semilocal functional has its own relaxations, and any other method is a single point on those of r²SCAN+rVV10. The gap counts a defect's level. The nearest checks against measurements follow. The HSE06 gap, against AlScN, AlBN, AlYN and ZnMgO films: 12% off on 13 values (mark 10%); the changes are 39% off; 7 of 8 go the right way. This missed our marks."], "members": [{"member": "Hf", "r²SCAN+rVV10": 1.29, "r²SCAN": 1.25, "PBEsol": 0.86, "LDA": 1.04, "HSE06": 2.13}, {"member": "Zr", "note": "The wurtzite phase isn't kept in r²SCAN.", "r²SCAN+rVV10": 1.89, "PBEsol": 1.45, "LDA": 1.6, "HSE06": 2.73}, {"member": "Ti", "r²SCAN+rVV10": 2.15, "r²SCAN": 2.14, "PBEsol": 1.72, "LDA": 1.85, "HSE06": 3.04}, {"member": "Si", "r²SCAN+rVV10": 2.13, "r²SCAN": 2.12, "PBEsol": 1.63, "LDA": 1.85, "HSE06": 3.08}, {"member": "Ge", "r²SCAN+rVV10": 1.57, "r²SCAN": 1.55, "PBEsol": 1.1, "LDA": 1.3, "HSE06": 2.51}], "agreement": {"margin": 0.03, "all methods": {"on_each_member's_sign": {"agree": 5, "disagree": 0}, "on_each_pair's_order": {"agree": 9, "disagree": 1}}, "PBEsol against r²SCAN+rVV10": {"on_each_member's_sign": {"agree": 5, "disagree": 0}, "on_each_pair's_order": {"agree": 9, "disagree": 0, "too_close_to_tell": 1}, "mean_difference": -0.454, "mean_absolute_difference_as_percent_of_the_mean_size": 25.1, "mean_absolute_difference_in_changes_between_members_as_percent_of_their_mean_size": 7.9}, "LDA against r²SCAN+rVV10": {"on_each_member's_sign": {"agree": 5, "disagree": 0}, "on_each_pair's_order": {"agree": 9, "disagree": 0, "too_close_to_tell": 1}, "mean_difference": -0.278, "mean_absolute_difference_as_percent_of_the_mean_size": 15.4, "mean_absolute_difference_in_changes_between_members_as_percent_of_their_mean_size": 5.3}, "HSE06 against r²SCAN+rVV10": {"on_each_member's_sign": {"agree": 5, "disagree": 0}, "on_each_pair's_order": {"agree": 9, "disagree": 0, "too_close_to_tell": 1}, "mean_difference": 0.892, "mean_absolute_difference_as_percent_of_the_mean_size": 49.4, "mean_absolute_difference_in_changes_between_members_as_percent_of_their_mean_size": 14.0}, "r²SCAN against r²SCAN+rVV10": {"on_each_member's_sign": {"agree": 4, "disagree": 0}, "on_each_pair's_order": {"agree": 5, "disagree": 0, "too_close_to_tell": 1}, "mean_difference": -0.02, "mean_absolute_difference_as_percent_of_the_mean_size": 1.1, "mean_absolute_difference_in_changes_between_members_as_percent_of_their_mean_size": 3.2}}}, {"quantity": "the barrier to uniform reversal by the layered hexagonal structure, in meV per formula unit", "methods_and_checks": ["DFT, from structures that the learned potential PET-MAD proposed. Each semilocal functional has its own relaxations, and any other method is a single point on those of r²SCAN+rVV10. A barrier is its top over the starting state, so it leaves out the larger climb from any lower structure on the way. Barriers have no measured values. The nearest checks against measurements follow, for r²SCAN+rVV10. The steepest slope of a uniform reversal's energy against its polarisation, in stress-free cells, against alloy films' coercive fields: 4.0 times as large on 9 values (mark 50%). This missed our marks. In clamped AlScN it's 6 times. Films switch by nuclei and moving walls. That slope's relative changes, against those of coercive fields: the changes are 39% off; 12 of 14 go the right way. This met our marks."], "members": [{"member": "Hf", "note": "Its own record lists a doubt. In LDA, the reversed state of the route by the layered hexagonal structure had 1 of its 24 columns turn back.", "r²SCAN+rVV10": 237.0, "r²SCAN": 245.4, "PBEsol": 220.5, "HSE06": 239.7}, {"member": "Zr", "note": "The wurtzite phase isn't kept in r²SCAN. Its own record lists a doubt. On the route by the layered hexagonal structure, in r²SCAN+rVV10, PBEsol and LDA, an atom ends on another site than its own, as when it fills a vacancy. That hop is part of the route's energies and of the charge that it moves.", "r²SCAN+rVV10": 296.2, "PBEsol": 278.4, "LDA": 286.4, "HSE06": 299.1}, {"member": "Ti", "r²SCAN+rVV10": 274.5, "r²SCAN": 285.9, "PBEsol": 258.7, "LDA": 262.4, "HSE06": 288.0}, {"member": "Si", "r²SCAN+rVV10": 423.4, "r²SCAN": 428.4, "PBEsol": 400.4, "LDA": 410.8, "HSE06": 425.7}, {"member": "Ge", "r²SCAN+rVV10": 397.2, "r²SCAN": 403.5, "PBEsol": 376.1, "LDA": 386.9, "HSE06": 399.9}], "agreement": {"margin": 2.0, "all methods": {"on_each_member's_sign": {"agree": 5, "disagree": 0}, "on_each_pair's_order": {"agree": 10, "disagree": 0}}, "PBEsol against r²SCAN+rVV10": {"on_each_member's_sign": {"agree": 5, "disagree": 0}, "on_each_pair's_order": {"agree": 10, "disagree": 0}, "mean_difference": -18.8, "mean_absolute_difference_as_percent_of_the_mean_size": 5.8, "mean_absolute_difference_in_changes_between_members_as_percent_of_their_mean_size": 3.8}, "HSE06 against r²SCAN+rVV10": {"on_each_member's_sign": {"agree": 5, "disagree": 0}, "on_each_pair's_order": {"agree": 10, "disagree": 0}, "mean_difference": 4.82, "mean_absolute_difference_as_percent_of_the_mean_size": 1.5, "mean_absolute_difference_in_changes_between_members_as_percent_of_their_mean_size": 4.6}, "r²SCAN against r²SCAN+rVV10": {"on_each_member's_sign": {"agree": 4, "disagree": 0}, "on_each_pair's_order": {"agree": 6, "disagree": 0}, "mean_difference": 7.77, "mean_absolute_difference_as_percent_of_the_mean_size": 2.3, "mean_absolute_difference_in_changes_between_members_as_percent_of_their_mean_size": 3.1}, "LDA against r²SCAN+rVV10": {"on_each_member's_sign": {"agree": 4, "disagree": 0}, "on_each_pair's_order": {"agree": 6, "disagree": 0}, "mean_difference": -11.2, "mean_absolute_difference_as_percent_of_the_mean_size": 3.2, "mean_absolute_difference_in_changes_between_members_as_percent_of_their_mean_size": 1.9}}}, {"quantity": "the barrier on the lowest free path found, in meV per formula unit", "methods_and_checks": ["DFT, from structures that the learned potential PET-MAD proposed. Each semilocal functional has its own relaxations, and any other method is a single point on those of r²SCAN+rVV10. A barrier is its top over the starting state, so it leaves out the larger climb from any lower structure on the way. On a free path the rows of atoms needn't reverse in step, so its barrier depends on the cell's size. The main method is r²SCAN+rVV10. The other methods have only the saddle that is highest in the main one. Barriers have no measured values. The nearest checks against measurements follow, for r²SCAN+rVV10. The steepest slope of a uniform reversal's energy against its polarisation, in stress-free cells, against alloy films' coercive fields: 4.0 times as large on 9 values (mark 50%). This missed our marks. In clamped AlScN it's 6 times. Films switch by nuclei and moving walls. That slope's relative changes, against those of coercive fields: the changes are 39% off; 12 of 14 go the right way. This met our marks."], "members": [{"member": "Hf", "r²SCAN+rVV10": 69.5, "r²SCAN": 63.3, "PBEsol": 63.9, "LDA": 70.4, "HSE06": 59.7}, {"member": "Zr", "note": "The wurtzite phase isn't kept in r²SCAN. The free path began as the route by the layered hexagonal structure. Its own record lists a doubt. On the route by the layered hexagonal structure, in r²SCAN+rVV10, PBEsol and LDA, an atom ends on another site than its own, as when it fills a vacancy. That hop is part of the route's energies and of the charge that it moves.", "r²SCAN+rVV10": 78.9, "PBEsol": 73.8, "LDA": 79.5, "HSE06": 69.6}, {"member": "Ti", "r²SCAN+rVV10": 94.0, "r²SCAN": 90.9, "PBEsol": 89.7, "LDA": 95.3, "HSE06": 90.8}, {"member": "Si", "r²SCAN+rVV10": 91.9, "r²SCAN": 89.9, "PBEsol": 87.2, "LDA": 90.3, "HSE06": 90.2}, {"member": "Ge", "r²SCAN+rVV10": 94.5, "r²SCAN": 89.4, "PBEsol": 88.4, "LDA": 94.6, "HSE06": 85.9}], "agreement": {"margin": 2.0, "all methods": {"on_each_member's_sign": {"agree": 5, "disagree": 0}, "on_each_pair's_order": {"agree": 7, "disagree": 1, "too_close_to_tell": 2}}, "PBEsol against r²SCAN+rVV10": {"on_each_member's_sign": {"agree": 5, "disagree": 0}, "on_each_pair's_order": {"agree": 8, "disagree": 0, "too_close_to_tell": 2}, "mean_difference": -5.16, "mean_absolute_difference_as_percent_of_the_mean_size": 6.0, "mean_absolute_difference_in_changes_between_members_as_percent_of_their_mean_size": 6.9}, "LDA against r²SCAN+rVV10": {"on_each_member's_sign": {"agree": 5, "disagree": 0}, "on_each_pair's_order": {"agree": 9, "disagree": 0, "too_close_to_tell": 1}, "mean_difference": 0.26, "mean_absolute_difference_as_percent_of_the_mean_size": 1.0, "mean_absolute_difference_in_changes_between_members_as_percent_of_their_mean_size": 10.1}, "HSE06 against r²SCAN+rVV10": {"on_each_member's_sign": {"agree": 5, "disagree": 0}, "on_each_pair's_order": {"agree": 7, "disagree": 1, "too_close_to_tell": 2}, "mean_difference": -6.52, "mean_absolute_difference_as_percent_of_the_mean_size": 7.6, "mean_absolute_difference_in_changes_between_members_as_percent_of_their_mean_size": 34.3}, "r²SCAN against r²SCAN+rVV10": {"on_each_member's_sign": {"agree": 4, "disagree": 0}, "on_each_pair's_order": {"agree": 3, "disagree": 0, "too_close_to_tell": 3}, "mean_difference": -4.1, "mean_absolute_difference_as_percent_of_the_mean_size": 4.7, "mean_absolute_difference_in_changes_between_members_as_percent_of_their_mean_size": 18.9}}}, {"quantity": "the polarisation that reverses by the layered hexagonal structure, in μC/cm²", "methods_and_checks": ["DFT, from structures that the learned potential PET-MAD proposed. Each semilocal functional has its own relaxations, and any other method is a single point on those of r²SCAN+rVV10. The nearest checks against measurements follow, for r²SCAN+rVV10. The polarisation, against the remanent one of AlScN, AlBN, AlYN, AlGdN, GaScN and ZnMgO films: 7% off on 15 values (mark 10%); the changes are 37% off; 6 of 6 go the right way. This met our marks."], "members": [{"member": "Hf", "note": "Its own record lists a doubt. In LDA, the reversed state of the route by the layered hexagonal structure had 1 of its 24 columns turn back.", "r²SCAN+rVV10": 110.1, "r²SCAN": 109.8, "PBEsol": 109.6}, {"member": "Zr", "note": "The wurtzite phase isn't kept in r²SCAN. Its own record lists a doubt. On the route by the layered hexagonal structure, in r²SCAN+rVV10, PBEsol and LDA, an atom ends on another site than its own, as when it fills a vacancy. That hop is part of the route's energies and of the charge that it moves.", "r²SCAN+rVV10": 122.6, "PBEsol": 122.5, "LDA": 124.9}, {"member": "Ti", "r²SCAN+rVV10": 130.4, "r²SCAN": 130.1, "PBEsol": 130.3, "LDA": 132.6}, {"member": "Si", "r²SCAN+rVV10": 139.1, "r²SCAN": 138.5, "PBEsol": 138.6, "LDA": 141.3}, {"member": "Ge", "r²SCAN+rVV10": 135.6, "r²SCAN": 134.9, "PBEsol": 135.0, "LDA": 137.7}], "agreement": {"margin": 0.3, "all methods": {"on_each_member's_sign": {"agree": 5, "disagree": 0}, "on_each_pair's_order": {"agree": 10, "disagree": 0}}, "PBEsol against r²SCAN+rVV10": {"on_each_member's_sign": {"agree": 5, "disagree": 0}, "on_each_pair's_order": {"agree": 10, "disagree": 0}, "mean_difference": -0.36, "mean_absolute_difference_as_percent_of_the_mean_size": 0.3, "mean_absolute_difference_in_changes_between_members_as_percent_of_their_mean_size": 2.0}, "r²SCAN against r²SCAN+rVV10": {"on_each_member's_sign": {"agree": 4, "disagree": 0}, "on_each_pair's_order": {"agree": 6, "disagree": 0}, "mean_difference": -0.475, "mean_absolute_difference_as_percent_of_the_mean_size": 0.4, "mean_absolute_difference_in_changes_between_members_as_percent_of_their_mean_size": 1.6}, "LDA against r²SCAN+rVV10": {"on_each_member's_sign": {"agree": 4, "disagree": 0}, "on_each_pair's_order": {"agree": 6, "disagree": 0}, "mean_difference": 2.2, "mean_absolute_difference_as_percent_of_the_mean_size": 1.7, "mean_absolute_difference_in_changes_between_members_as_percent_of_their_mean_size": 1.1}}}]}